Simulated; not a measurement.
{"formula": "NaLa(NH2)4", "space_group": "Cc", "property": "electric field gradients and quadrupole couplings", "method": {"name": "r²SCAN", "program": "dft", "known_error": "In our tests on 74 crystals, 83 quadrupole couplings of various elements lay typically 10% from the measured ones, and within 25% four times in five, though small ones can be far off."}, "notes": ["The gradients are for atoms at rest. Vzz is the tensor's principal value of largest size. A coupling is the size of eQVzz/h, for the isotope's tabulated quadrupole moment Q (Stone, IAEA, INDC(NDS)-0833, 2021). A site's number counts its element's sites in the structure's order.", "Our tests had no ²H, and no ¹⁴N in a molecule. Where water or a CH₃, NH₃ or NH₄ group turns, a measured coupling is an average, and can be far smaller.", "The remaining notes are on the crystal's structure and ground state.", "The gap in r²SCAN is typically 20 to 30% too narrow, by our tests."], "caution": "Some of these results are doubtful; see the notes after them.", "structure": {"cell": {"a": 7.217, "b": 15.519, "c": 6.303, "beta": 123.68}, "sites": [["Na", "4a", 0, 0.0598, 0], ["La", "4a", 0.0027, 0.1744, 0.4949], ["N", "4a", 0.2343, 0.0584, 0.4951], ["N", "4a", 0.2684, 0.3046, 0.5151], ["N", "4a", 0.2541, 0.4303, 0.0162], ["N", "4a", 0.2615, 0.1928, -0.0238], ["H", "4a", 0.1426, 0.3428, 0.3803], ["H", "4a", 0.1722, 0.4668, 0.8538], ["H", "4a", 0.1286, 0.4139, 0.0379], ["H", "4a", 0.1872, 0.2181, 0.0606], ["H", "4a", 0.3225, 0.2721, 0.4185], ["H", "4a", 0.3001, 0.0173, 0.4273], ["H", "4a", 0.3657, 0.067, 0.6799], ["H", "4a", 0.3802, 0.152, 0.1103]], "relaxed_in": "r²SCAN", "starting_structure": "a guess, made by putting other elements into another crystal's structure, and relaxing or resizing it with learned potentials"}, "values": {"sites": {"Na": {"Vzz_1e21_V_per_m2": 0.93, "asymmetry": 0.76, "Vzz_axis": "towards a neighbouring N", "isotope": "23Na", "quadrupole_coupling_size_MHz": 2.34, "highest_NQR_line_MHz": 1.28}, "La": {"Vzz_1e21_V_per_m2": -3.18, "asymmetry": 0.65, "isotope": "139La", "quadrupole_coupling_size_MHz": 15.8, "highest_NQR_line_MHz": 3.24}, "N1": {"Vzz_1e21_V_per_m2": -6.69, "asymmetry": 0.91, "isotope": "14N", "quadrupole_coupling_size_MHz": 3.31, "highest_NQR_line_MHz": 3.23}, "N2": {"Vzz_1e21_V_per_m2": -6.5, "asymmetry": 0.94, "isotope": "14N", "quadrupole_coupling_size_MHz": 3.21, "highest_NQR_line_MHz": 3.16}, "N3": {"Vzz_1e21_V_per_m2": -6.71, "asymmetry": 0.88, "isotope": "14N", "quadrupole_coupling_size_MHz": 3.32, "highest_NQR_line_MHz": 3.22}, "N4": {"Vzz_1e21_V_per_m2": -6.6, "asymmetry": 0.9, "isotope": "14N", "quadrupole_coupling_size_MHz": 3.26, "highest_NQR_line_MHz": 3.18}, "H1": {"Vzz_1e21_V_per_m2": 3.8, "asymmetry": 0.09, "isotope": "2H", "quadrupole_coupling_size_MHz": 0.262, "highest_NQR_line_MHz": 0.203}, "H2": {"Vzz_1e21_V_per_m2": 3.74, "asymmetry": 0.12, "isotope": "2H", "quadrupole_coupling_size_MHz": 0.259, "highest_NQR_line_MHz": 0.202}, "H3": {"Vzz_1e21_V_per_m2": 3.76, "asymmetry": 0.12, "isotope": "2H", "quadrupole_coupling_size_MHz": 0.26, "highest_NQR_line_MHz": 0.203}, "H4": {"Vzz_1e21_V_per_m2": 3.79, "asymmetry": 0.1, "isotope": "2H", "quadrupole_coupling_size_MHz": 0.262, "highest_NQR_line_MHz": 0.203}, "H5": {"Vzz_1e21_V_per_m2": 3.77, "asymmetry": 0.1, "isotope": "2H", "quadrupole_coupling_size_MHz": 0.261, "highest_NQR_line_MHz": 0.202}, "H6": {"Vzz_1e21_V_per_m2": 3.75, "asymmetry": 0.13, "isotope": "2H", "quadrupole_coupling_size_MHz": 0.259, "highest_NQR_line_MHz": 0.203}, "H7": {"Vzz_1e21_V_per_m2": 3.74, "asymmetry": 0.14, "isotope": "2H", "quadrupole_coupling_size_MHz": 0.259, "highest_NQR_line_MHz": 0.203}, "H8": {"Vzz_1e21_V_per_m2": 3.67, "asymmetry": 0.1, "isotope": "2H", "quadrupole_coupling_size_MHz": 0.254, "highest_NQR_line_MHz": 0.197}}}, "ground_state": {"method": "r²SCAN", "program": "dft", "energy_above_hull_meV_per_atom": 0, "magnetic_order": "none"}, "notes_on_the_results": {"notes": ["Where the asymmetry is near 1, Vzz's sign and axis say little."]}, "run_times": {"this_property": ["r²SCAN single point with electric field gradients (28 atoms, 144 k-points): 12 s on 16 vCPUs (Intel Xeon)."]}}